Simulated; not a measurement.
{"formula": "Ca3IrO6", "space_group": "P2_1/c", "property": "surface energy and band edges", "of": {"face": "(0 0 1)", "terminations": ["O, with O at 0.14 Å and CaIr at 0.55 Å beneath it as cut", "O, with 2 Ca at 0.19 Å beneath it as cut"]}, "method": {"name": "r²SCAN on a slab, with HSE06 for the band edges that are marked so", "program": "dft", "known_error": "Magnets with a gap are untested, and on ten faces of other crystals ionisation energies were on average 0.8 eV too low in r²SCAN and 0.4 eV off in HSE06, and up to 1.7 and 1.1 too low."}, "notes": ["The slab was started in the crystal's magnetic order, and no other was tried at the face.", "The band edges are the crystal's own, and leave out the face's states in the gap, which either side may hold.", "The moments are sizes, for each element's outermost atoms, however deep those lie. Each is within a sphere whose radius is about 0.4 of its atom's shortest bond, so a change in that bond at the face changes the value by that alone.", "The cut breaks 21.8 Ca–O (2.29 to 2.93 Å) and 3.1 Ir–O (1.93 Å) bonds per nm², for the two new faces together.", "The slab's two sides differ, so its energy and stress are their means, and any pair of numbers is in the order of the terminations.", "The slab's atoms weren't shaken in DFT, so any distortion that orders the orbitals at the face may have been missed. In our tests with a U on six faces whose ions have a choice of orbitals, shaking lowered two surface energies, by 12 and 23%.", "The slab is bare and stoichiometric. A learned potential (PET-OMat) chose its cut and starting positions, from which r²SCAN relaxed it, with its middle held. A reconstruction may have been missed.", "The values leave out spin–orbit coupling.", "The remaining notes are on the crystal's structure and ground state.", "The magnetic orders were compared without spin–orbit coupling, which is strong on Ir, and can change which is lowest.", "r²SCAN can choose the wrong magnetic order, or give one to a crystal that really has none."], "caution": "The crystal's structure or ground state is in some doubt; see the notes after the results.", "values": {"mean_surface_energy_J_per_m2": 1.22, "ionisation_energy_eV": [5.13, 4.55], "electron_affinity_eV": [4.48, 3.89], "ionisation_energy_hse06_eV": [6.03, 5.56], "electron_affinity_hse06_eV": [4.2, 3.73], "filled_surface_states_above_valence_top_eV": 0.36, "mean_tensile_surface_stress_averaged_over_directions_N_per_m": 0.1, "outer_atoms_move_out_from_slab_middle_A": [{"O": -0.08}, {"O": -0.05}], "moment_within_spheres_of_topmost_atoms_μB": [{"Ir": 0.98}, {"Ir": 1.15}], "their_moment_within_spheres_in_the_crystal_μB": [{"Ir": 1.17}, {"Ir": 1.17}]}, "structure": {"cell": {"a": 5.518, "b": 5.807, "c": 9.688, "beta": 124.67}, "sites": [["Ca", "2a", 0, 0, 0], ["Ca", "4e", 0.2636, 0.0617, 0.7456], ["Ir", "2d", 0.5, 0, 0.5], ["O", "4e", 0.1586, 0.0515, 0.2738], ["O", "4e", 0.2679, 0.6779, 0.0519], ["O", "4e", 0.4003, 0.2235, 0.0694]], "relaxed_in": "r²SCAN", "starting_structure": "a calculated one from the Open Quantum Materials Database", "slab": {"atoms": 120, "thickness_A": 23.9, "surface_cell": {"a": 8.01, "b": 8.02, "gamma": 92.9}}}, "ground_state": {"method": "r²SCAN", "program": "dft", "energy_above_hull_meV_per_atom": 0, "magnetic_order": "antiferromagnetic"}, "notes_on_the_results": {"notes": ["The remaining notes are on the crystal's structure and ground state.", "Without a U, the gap in r²SCAN of a compound with moments on an open d shell can be several times too narrow."]}, "run_times": {"this_property": ["The learned potential PET-OMat, first guess at the structure, which DFT may not use (40 atoms): 12 s on 4 vCPUs (AMD EPYC).", "The learned potential PET-OMat, screening and relaxations of candidate slabs, 5 runs: from 2.0 min (at most 96 atoms, 1 face) to 14 min (at most 200 atoms, 8 faces) on 16 vCPUs, summing to 29 min.", "r²SCAN relaxation in a fixed cell, 7 runs (spin-polarised, cell with vacuum): from 76 s (80 atoms, 6 k-points, 6 steps) to 2.9 min (120 atoms, 6 k-points, 6 steps) on 16 vCPUs (AMD EPYC), summing to 15 min.", "r²SCAN single point, 16 runs (spin-polarised): from 21 s (40 atoms, 80 k-points) to 8.6 min (120 atoms, 16 k-points, cell with vacuum) on 16 vCPUs, summing to 45 min.", "r²SCAN single point (120 atoms, 49 k-points, spin-polarised, cell with vacuum): 53 min on 32 vCPUs (AMD EPYC).", "r²SCAN single point with band energies, 5 runs (spin-polarised): from 10 s (40 atoms, 16 k-points, bands at 1 k-point) to 12 min (120 atoms, 16 k-points, bands at 20 k-points, cell with vacuum) on 16 vCPUs, summing to 23 min.", "HSE06 single point (40 atoms, 16 k-points, spin-polarised): 44 s on 32 vCPUs (AMD EPYC).", "HSE06 single point, 3 runs (80 atoms, spin-polarised, cell with vacuum): from 2.5 min (4 k-points) to 8.4 min (6 k-points) on 16 vCPUs (AMD EPYC), summing to 19 min.", "Together these used 64 vCPU-hours.", "These runs were for 5 cuts of its faces together."]}}